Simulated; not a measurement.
{"formula": "BAs", "crystal": "BAs", "space_group": "F-43m", "property": "how much a point defect lowers the lattice thermal conductivity", "of": {"defect": "Al on B's site", "site": "4a (0, 0, 0)", "charge": 0, "unpaired_electrons": 0, "guest's_distance_from_that_site_in_r²SCAN_Å": 0.0, "masses_amu": {"Al": 27.0, "B": 10.8}, "1e20_per_cm3_as_percent_of_the_atoms": 0.14}, "series": ["Defects on B's site in BAs, at a charge of 0, as scatterers of heat", "Al on B's site in BAs, at each charge, as a scatterer of heat", "Al on B's site in different crystals, at a charge of 0, as a scatterer of heat"], "method": {"programs": "VASP 6.6.1 for the forces, phono3py 4.13 for three-phonon scattering and the Boltzmann equation, FourPhonon 1.3 for four-phonon scattering, and our own scripts for the sum over the three lowest branches, isotope scattering (by Tamura's formula), relaxations, force constants and T-matrix", "steps": ["The defect's spin and starting structure were taken from a separate search of ours in VASP, among several structures. By that search's energies in r²SCAN, set against HSE06's band edges, this is its stable charge for Fermi levels from 0 to 1.83 eV above the valence-band top, in a gap of 1.83 eV.", "It was relaxed in r²SCAN in supercells of 64 and 216 sites, and from r²SCAN's structure in HSE06 and in PBEsol in 64, each at that method's own lattice constants. Since one k-point can distort a defect in the small supercell, r²SCAN relaxed it there with 4 symmetric ones, and the force that one alone then leaves was taken out of the other two methods' relaxations. Its distances and stretching constants are given for the large supercell in r²SCAN, and for the small one in the other two.", "In each of those, force constants were calculated for the guest and its first neighbours, and for any far-moved or spin-bearing atoms and their neighbours, by moves of ±0.02 Å, with symmetry used for equivalent atoms. In r²SCAN's small supercell that was done for the nearest 17 atoms, out to about the second neighbours, and every method takes the outer ones' part from there. HSE06 and PBEsol take the change from the small supercell to the large one from r²SCAN. Further out, to about 9 Å, the change in the force constants comes from the defect's strain and the pure crystal's third-order constants.", "Each phonon's rate of scattering is the T-matrix's, which holds to all orders for one defect in an endless crystal (after Mingo and others, 2010). It's averaged over the defect's orientations, multiplied by the concentration, and added to the phonon's other rates. A rate that is given for a frequency is a weighted mean over the phonons within about 12% of it, each scaled to it as the fourth power (or within about 20% and as the square, for the pure crystal's). So near a sharp resonance it can be far from the rate at that very frequency. Mass and bonds interfere, so their separate parts don't add up to the whole. A resonance here is a frequency at which one scattering channel's phase shift rises through an odd multiple of π/2, where that channel scatters as strongly as it can. It may be sharp or very broad, and is counted only if the shift goes on by at least 0.1π before it falls back. The shifts are found with the crystal's spectrum smoothed over about 0.2% of its highest frequency, so a resonance that needs a sharper feature of that spectrum, such as a flat band's edge, isn't counted. In 200 tests on coarser grids of frequencies and wavevectors, 96% gave the same result within 3%. In the others the lowest resonance moved by up to 60%, or was found on only one grid.", "The pure crystal was relaxed in each method, at 0 K and with no thermal expansion. HSE06's was relaxed in r²SCAN with the hybrid's change in the forces and stress added, as found in a supercell of 64 atoms.", "Its harmonic force constants come from moving each atom by ±0.02 Å, in r²SCAN in a supercell of 216 atoms. HSE06's and PBEsol's are those, plus the method's own difference from r²SCAN in 64 atoms. Each supercell has one k-point, away from Γ, and a cutoff of 420 eV. The dipoles' long-range part has VASP's Born charges in PBEsol, and the electronic permittivity in r²SCAN from our DFT code.", "Its third- and fourth-order constants were fitted to the forces in small, randomly shaken supercells, in r²SCAN and in PBEsol. HSE06 has no fit of its own. It takes r²SCAN's, with the third order multiplied by 1.04, the ratio of the two methods' cubic forces in one shaken supercell.", "The conductivity is the lattice's alone, with three-phonon, four-phonon and natural isotope scattering, and is a mean over directions unless one is named. Relaxation times were summed over a mesh of 29,791 wavevectors, except in the three lowest branches, which our own script summed over 6,000 distinct ones that crowd towards Γ. There the three- and four-phonon rates are interpolated, with the three-phonon ones near Γ calculated on meshes two and four times as fine. For longer waves than were calculated, both are taken to fall as the square of the frequency. What the full solution of the Boltzmann equation adds to the relaxation times' result was taken from a mesh of 9,261 wavevectors, and the tunnelling between branches was added."], "known_error": "This method missed our pass mark against measurements at 300 K. For 11 impurities that give few free carriers, r²SCAN's added thermal resistivity is typically off by a factor of 1.6, either way, where the mark was 1.5. The worst three are off by 2.5 to 3, and the conductivity itself typically by 22%. Of 21 pairs of their samples that differ clearly, 15 are in the right order. A twelfth impurity gave no result. The change in the force constants is cut off beyond the nearest atoms, in every method alike. Against r²SCAN's own forces for a frozen sound wave, on ten dopants, that put the bonds' part of the scattering off by about 10% in the middle of the acoustic band, and by a typical factor of 1.5 (2.7 at worst) at the lowest frequencies tested, either way. Against published calculations of 12 defects, r²SCAN's added resistivity is within 40% for nine. For three shallow dopants it's about two to four times smaller than theirs, which we haven't explained."}, "results": {"r²SCAN": {"mean_conductivity_at_300_K_W_per_m_K": {"pure": 1450, "1e17 per cm³": 1420, "1e18 per cm³": 1220, "1e19 per cm³": 613, "1e20 per cm³": 183, "1e21 per cm³": 65.0}, "defects_per_cm3_that_lower_it_by": {"a tenth": 5.8e+17, "half": 6.8e+18}, "with_1e20_defects_per_cm3": {"fall_at_300_K_percent": 87, "added_thermal_resistivity_at_300_K_m_K_per_kW": 4.8, "conductivity_at_300_K_with_part_of_the_scattering_W_per_m_K": {"the change of mass alone": 884, "the change of the bonds alone": 192}, "other_conductivities_W_per_m_K": {"at 200 K": {"pure": 2620, "with_defects": 249}, "at 400 K": {"pure": 882, "with_defects": 153}, "at 600 K": {"pure": 435, "with_defects": 119}, "with boundaries that limit free paths to 20 nm, at 300 K": {"pure": 24.7, "with_defects": 19.0}, "with boundaries that limit free paths to 100 nm, at 300 K": {"pure": 111, "with_defects": 53.3}, "with boundaries that limit free paths to 1000 nm, at 300 K": {"pure": 617, "with_defects": 115}}, "below_which_half_of_the_heat_is_carried_by_relaxation_times_at_300_K": {"frequency_THz": {"pure": 5.7}, "free_path_nm": {"pure": 870}}, "mean_scattering_rates_of_phonons_at_300_K_per_ns": {"1.5 THz": {"by_the_defects": 0.16, "by_their_mass_alone": 0.011, "by_their_bonds_alone": 0.14, "in_the_pure_crystal": 3.8}, "2 THz": {"by_the_defects": 0.55, "by_their_mass_alone": 0.036, "by_their_bonds_alone": 0.5, "in_the_pure_crystal": 7.9}, "3 THz": {"by_the_defects": 4.7, "by_their_mass_alone": 0.23, "by_their_bonds_alone": 3.7, "in_the_pure_crystal": 8.1}, "4 THz": {"by_the_defects": 80, "by_their_mass_alone": 1.2, "by_their_bonds_alone": 42, "in_the_pure_crystal": 4.7}, "6 THz": {"by_the_defects": 60, "by_their_mass_alone": 2.8, "by_their_bonds_alone": 58, "in_the_pure_crystal": 3.8}, "8 THz": {"by_the_defects": 29, "by_their_mass_alone": 0.69, "by_their_bonds_alone": 28, "in_the_pure_crystal": 9.2}}}, "lowest_resonance": "none up to 8.8 THz, below which over 90% of the pure crystal's heat is carried", "the_guest's_neighbours": [{"to": "4 As", "distance_Å": 2.3, "stretching_constant_eV_per_Å2": 12.1}], "B's_neighbours_in_the_pure_crystal": [{"to": "4 As", "distance_Å": 2.07, "stretching_constant_eV_per_Å2": 8.2}], "principal_stiffnesses_against_moving_that_atom_alone_eV_per_Å2": {"Al": [18.1, 18.1, 18.1], "B in the pure crystal": [16.8, 16.8, 16.8]}}, "HSE06": {"mean_conductivity_at_300_K_W_per_m_K": {"pure": 1620, "1e17 per cm³": 1580, "1e18 per cm³": 1340, "1e19 per cm³": 647, "1e20 per cm³": 191, "1e21 per cm³": 66.8}, "defects_per_cm3_that_lower_it_by": {"a tenth": 5.2e+17, "half": 6e+18}, "with_1e20_defects_per_cm3": {"fall_at_300_K_percent": 88, "added_thermal_resistivity_at_300_K_m_K_per_kW": 4.6, "conductivity_at_300_K_with_part_of_the_scattering_W_per_m_K": {"the change of mass alone": 957, "the change of the bonds alone": 200}, "other_conductivities_W_per_m_K": {"at 200 K": {"pure": 2810, "with_defects": 261}, "at 400 K": {"pure": 1010, "with_defects": 160}, "at 600 K": {"pure": 505, "with_defects": 125}, "with boundaries that limit free paths to 20 nm, at 300 K": {"pure": 25.3, "with_defects": 19.4}, "with boundaries that limit free paths to 100 nm, at 300 K": {"pure": 114, "with_defects": 54.4}, "with boundaries that limit free paths to 1000 nm, at 300 K": {"pure": 657, "with_defects": 118}}, "below_which_half_of_the_heat_is_carried_by_relaxation_times_at_300_K": {"frequency_THz": {"pure": 5.8}, "free_path_nm": {"pure": 960}}, "mean_scattering_rates_of_phonons_at_300_K_per_ns": {"1.5 THz": {"by_the_defects": 0.17, "by_their_mass_alone": 0.01, "by_their_bonds_alone": 0.15, "in_the_pure_crystal": 3.2}, "2 THz": {"by_the_defects": 0.58, "by_their_mass_alone": 0.034, "by_their_bonds_alone": 0.53, "in_the_pure_crystal": 6.8}, "3 THz": {"by_the_defects": 5.0, "by_their_mass_alone": 0.21, "by_their_bonds_alone": 4.0, "in_the_pure_crystal": 7.6}, "4 THz": {"by_the_defects": 90, "by_their_mass_alone": 1.1, "by_their_bonds_alone": 47, "in_the_pure_crystal": 4.7}, "6 THz": {"by_the_defects": 64, "by_their_mass_alone": 2.9, "by_their_bonds_alone": 62, "in_the_pure_crystal": 3.5}, "8 THz": {"by_the_defects": 28, "by_their_mass_alone": 0.76, "by_their_bonds_alone": 28, "in_the_pure_crystal": 8.4}}}, "lowest_resonance": "none up to 8.9 THz, below which over 90% of the pure crystal's heat is carried", "the_guest's_neighbours": [{"to": "4 As", "distance_Å": 2.29, "stretching_constant_eV_per_Å2": 12.8}], "B's_neighbours_in_the_pure_crystal": [{"to": "4 As", "distance_Å": 2.06, "stretching_constant_eV_per_Å2": 8.9}], "principal_stiffnesses_against_moving_that_atom_alone_eV_per_Å2": {"Al": [18.2, 18.2, 18.2], "B in the pure crystal": [17.8, 17.8, 17.8]}}, "PBEsol": {"mean_conductivity_at_300_K_W_per_m_K": {"pure": 1250, "1e17 per cm³": 1230, "1e18 per cm³": 1080, "1e19 per cm³": 570, "1e20 per cm³": 178, "1e21 per cm³": 63.0}, "defects_per_cm3_that_lower_it_by": {"a tenth": 6.9e+17, "half": 8e+18}, "with_1e20_defects_per_cm3": {"fall_at_300_K_percent": 86, "added_thermal_resistivity_at_300_K_m_K_per_kW": 4.8, "conductivity_at_300_K_with_part_of_the_scattering_W_per_m_K": {"the change of mass alone": 808, "the change of the bonds alone": 186}, "other_conductivities_W_per_m_K": {"at 200 K": {"pure": 2250, "with_defects": 245}, "at 400 K": {"pure": 770, "with_defects": 148}, "at 600 K": {"pure": 382, "with_defects": 113}, "with boundaries that limit free paths to 20 nm, at 300 K": {"pure": 24.3, "with_defects": 18.6}, "with boundaries that limit free paths to 100 nm, at 300 K": {"pure": 108, "with_defects": 51.6}, "with boundaries that limit free paths to 1000 nm, at 300 K": {"pure": 569, "with_defects": 110}}, "below_which_half_of_the_heat_is_carried_by_relaxation_times_at_300_K": {"frequency_THz": {"pure": 5.4}, "free_path_nm": {"pure": 840}}, "mean_scattering_rates_of_phonons_at_300_K_per_ns": {"1.5 THz": {"by_the_defects": 0.21, "by_their_mass_alone": 0.012, "by_their_bonds_alone": 0.19, "in_the_pure_crystal": 3.5}, "2 THz": {"by_the_defects": 0.76, "by_their_mass_alone": 0.04, "by_their_bonds_alone": 0.68, "in_the_pure_crystal": 7.3}, "3 THz": {"by_the_defects": 8.7, "by_their_mass_alone": 0.27, "by_their_bonds_alone": 6.1, "in_the_pure_crystal": 6.9}, "4 THz": {"by_the_defects": 120, "by_their_mass_alone": 1.6, "by_their_bonds_alone": 90, "in_the_pure_crystal": 4.9}, "6 THz": {"by_the_defects": 51, "by_their_mass_alone": 2.3, "by_their_bonds_alone": 48, "in_the_pure_crystal": 4.0}, "8 THz": {"by_the_defects": 26, "by_their_mass_alone": 0.53, "by_their_bonds_alone": 26, "in_the_pure_crystal": 11}}}, "lowest_resonance": "none up to 8.4 THz, below which over 90% of the pure crystal's heat is carried", "the_guest's_neighbours": [{"to": "4 As", "distance_Å": 2.3, "stretching_constant_eV_per_Å2": 12.1}], "B's_neighbours_in_the_pure_crystal": [{"to": "4 As", "distance_Å": 2.07, "stretching_constant_eV_per_Å2": 8.4}], "principal_stiffnesses_against_moving_that_atom_alone_eV_per_Å2": {"Al": [17.0, 17.0, 17.0], "B in the pure crystal": [16.6, 16.6, 16.6]}}}, "agreement": "At 300 K, 1e20 of these defects per cm³ lower the mean conductivity by 87% in r²SCAN, 88% in HSE06 and 86% in PBEsol. So the methods agree closely on the added resistivity, whose largest value is 1.04 times the smallest. Beside that of the B that it replaces, the guest's mean stiffness is 7% higher in r²SCAN, 2% higher in HSE06 and 2% higher in PBEsol. In every method the change of the bonds alone scatters more than that of mass. None of them has a resonance in the range that was searched.", "structure": {"host": {"cell_in_Å": {"r²SCAN": {"a": 4.787}, "HSE06": {"a": 4.768}, "PBEsol": {"a": 4.778}}, "sites_in_r²SCAN": [["B", "4a", 0.0, 0.0, 0.0], ["As", "4c", 0.25, 0.25, 0.25]], "starting_structure": "a measured one from the Crystallography Open Database"}, "the_guest's_place_in_r²SCAN_as_fractions_of_the_cell": [0.0, 0.0, 0.0], "nearby_atoms_in_r²SCAN_in_Å_from_the_guest_with_x_along_a_and_y_in_the_plane_of_a_and_b": [["Al", 0.0, 0.0, 0.0], ["As", 1.33, 1.33, 1.33], ["As", -1.33, -1.33, 1.33], ["As", -1.33, 1.33, -1.33], ["As", 1.33, -1.33, -1.33], ["B", 2.44, 2.44, 0.0], ["B", -2.44, -2.44, 0.01], ["B", -2.44, 0.01, -2.44], ["B", 0.0, 2.44, -2.44], ["B", 2.44, 0.01, 2.44], ["B", -0.01, -2.44, 2.44], ["B", 2.44, -2.44, -0.01], ["B", 0.01, -2.44, -2.44], ["B", 2.44, 0.0, -2.44], ["B", -2.44, 2.44, -0.01], ["B", -2.44, -0.01, 2.44], ["B", 0.01, 2.44, 2.44]]}, "notes": {"on all the methods": ["These values are for this defect alone, spread at random, with no clusters or precipitates. The higher concentrations may be far more than the crystal can dissolve.", "Spin–orbit coupling is left out.", "In r²SCAN, the added resistivity at 1e20 per cm³ changes by 3.4% without the finest mesh of wavevectors, by relaxation times, and by 1.8% if the second neighbours' own force constants come from the strain alone.", "The pure crystal's own force constants and scattering rates were calculated once beforehand, in 80 core-hours, which the runs below leave out."]}, "run_times": ["r²SCAN relaxation in VASP, 2 runs (64 to 216 atoms): 183 to 303 s each on 32 vCPUs (Intel Xeon).", "r²SCAN relaxation in VASP (64 atoms): 38 s on 16 vCPUs (AMD EPYC).", "r²SCAN force constants in VASP (64 atoms): 449 s on 16 vCPUs (AMD EPYC).", "the change in the force constants, and the supercell's stability, 4 runs: 1 to 2 s each on 4 vCPUs (AMD EPYC).", "r²SCAN force constants in VASP (216 atoms): 1,271 s on 32 vCPUs (AMD EPYC).", "the T-matrix, and the Boltzmann equation in phono3py, 3 runs: 275 to 356 s each on 16 vCPUs (AMD EPYC, Intel Xeon).", "the scattering's phase shifts, for any resonances, 3 runs: 82 to 98 s each on 16 vCPUs (AMD EPYC, Intel Xeon).", "HSE06 relaxation in VASP (64 atoms): 273 s on 16 vCPUs (AMD EPYC).", "HSE06 force constants in VASP (64 atoms): 757 s on 16 vCPUs (AMD EPYC).", "PBEsol relaxation in VASP (64 atoms): 47 s on 16 vCPUs (AMD EPYC).", "PBEsol force constants in VASP (64 atoms): 81 s on 16 vCPUs (Intel Xeon)."]}